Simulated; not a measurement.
{"material": "La₀.₅Bi₀.₅Al₀.₇₅Sc₀.₂₅O₃/PbGeO₃ on La₀.₅Bi₀.₅Al₀.₇₅Sc₀.₂₅O₃(001)", "family": "junctions of perovskite oxides", "design": {"substrate": "La0.5Bi0.5Al0.75Sc0.25O3", "face": "001", "first": "La0.5Bi0.5Al0.75Sc0.25O3", "second": "PbGeO3"}, "method": "PAW at 520 eV. Each layer is relaxed in r²SCAN as a strained bulk crystal. Its band edges are those of a dielectric-dependent hybrid, which is PBE0 with its share of exact exchange set once to the inverse of the layer's electronic permittivity in r²SCAN. r²SCAN adds the shifts from a finer k-mesh and from spin–orbit coupling. The potentials at the atoms of an r²SCAN superlattice line up the two layers, whose middles are held while the interfaces relax, and the barriers are the mean of its two interfaces'.", "check_against_measurements": {"summary": "The barrier for holes was compared with five measured junctions (Schafranek et al., 2011; Treske et al., 2015; Baniecki et al., 2017; Kim et al., 2019; Hoffmann et al., 2026), which are too few for a verdict. Two of the five are photoemission values that their authors think 0.3 and 0.4 eV too small, and two more junctions were left out since laboratories disagree. Its mean error was 0.58 eV in a value, more than the measured values' mean size of 0.34 eV, and 0.43 eV in a change between two junctions, which beats predicting no change (0.73 eV) only through one of the five. Two barriers calculated as 1.1 eV were measured as 0.16 and 0.30 eV, and one calculated as −0.54 eV as 0.15 eV. HSE06, which hadn't been chosen beforehand, did better on the same five, with 0.37 eV in a value and 0.16 eV in a change. The barrier for electrons did worse than predicting no change, with a mean error of 1.2 eV on six junctions, whose values were derived from valence offsets and gaps, or from tunnelling fits that their authors call underestimates (Kim et al., 2017 and 2019; Cho et al., 2021). Alloys and the gaps are unchecked.", "properties": {"barrier for holes": {"bar": "missed, with too few cases, an error in a change of 0.43 eV, against a bar of 0.35 and 0.73 for predicting no change, and an error in a value of 0.58 eV, against a bar of 0.17", "least_change_taken_as_resolved": "0.75 eV"}}, "failed": {"barrier for electrons": "an error in a change of 0.83 eV, against a bar of 0.13 and 0.27 for predicting no change"}}, "no_result": "A layer has next to no gap in r²SCAN, so it has no permittivity to set the hybrid by.", "run_times": ["r²SCAN relaxation of a strained layer in the DFT code, 4 runs (20 atoms): 39 to 93 s each on 16 vCPUs (AMD EPYC, Intel Xeon).", "r²SCAN bands and permittivity of a strained layer in the DFT code (20 atoms): 129 s on 16 vCPUs (Intel Xeon).", "r²SCAN bands and permittivity of a strained layer in the DFT code, with no result: 15 s on 16 vCPUs (Intel Xeon).", "r²SCAN relaxation of the superlattice (120 atoms): 376 s on 16 vCPUs (Intel Xeon)."]}